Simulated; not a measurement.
{"formula": "Ho2SbO2", "space_group": "I4/mmm", "property": "surface energy and work function", "of": {"face": "(1 0 1)", "termination": "half a plane of Sb, with O at 0.91 Å beneath it as cut"}, "method": {"name": "r²SCAN on a slab", "program": "our DFT code", "known_error": "In our r²SCAN tests, work functions were 0.2 eV too low on average and up to 0.7 (37 faces of 16 crystals), and five elements' mean surface energies within 21% of measurement; compounds' are untested."}, "notes": ["The surface stress is rough: in our test on one face of a metal, it went from 0.8 to 1.9 N/m with the mesh and the thickness.", "The cut leaves half of one plane on each side, and a face that ends in a whole plane can have very different values.", "The cut breaks 15.3 Ho–Sb (3.48 Å), 7.6 Ho–Ho (3.48 Å) and 7.6 Ho–O (2.20 Å) bonds per nm², for the two new faces together.", "The slab is bare and stoichiometric. A learned potential (PET-OMat) chose its cut and starting positions, from which r²SCAN relaxed it. A reconstruction may have been missed, and no other thickness was tried.", "The values leave out spin–orbit coupling.", "The remaining notes are on the crystal's structure and ground state.", "Ho is calculated as trivalent, with its 4f electrons held in the core, so their moment and levels are left out. Its PAW file is pslibrary's, regenerated with an added f projector that was set by agreement with VASP.", "The ground state's values with spin–orbit coupling are our DFT code's without it, plus the changes that VASP finds in r²SCAN, since our DFT code can't add it with our PAW files that hold 4f electrons in the core."], "values": {"surface_energy_J_per_m2": 0.84, "work_function_eV": 4.14, "tensile_surface_stress_averaged_over_directions_N_per_m": 0.8, "outer_atoms_move_out_from_slab_middle_A": {"Sb": -0.66}}, "structure": {"cell": {"a": 3.81, "c": 13.201}, "sites": [["Ho", "4e", 0, 0, 0.3337], ["Sb", "2a", 0, 0, 0], ["O", "4d", 0, 0.5, 0.25]], "relaxed_in": "r²SCAN", "starting_structure": "a calculated one from the Materials Project", "slab": {"atoms": 40, "thickness_A": 14.6, "surface_cell": {"a": 7.13, "b": 7.62, "gamma": 74.5}}}, "ground_state": {"method": "r²SCAN", "program": "our DFT code", "energy_above_hull_meV_per_atom": 0, "magnetic_order_without_4f_moments": "none"}, "run_times": {"this_property": ["The learned potential PET-OMat, first guess at the structure, which DFT may not use (5 atoms): 7 s on 4 vCPUs (AMD EPYC).", "The learned potential PET-OMat, screening and relaxations of candidate slabs, 3 runs (at most 112 atoms): from 38 s (1 face) to 4.4 min (12 faces) on 16 vCPUs (AMD EPYC), summing to 5.7 min.", "Our DFT code, r²SCAN relaxation in a fixed cell, 4 runs (cell with vacuum): from 20 s (20 atoms, 50 k-points, 6 steps) to 2.0 min (40 atoms, 30 k-points, 7 steps) on 16 vCPUs (AMD EPYC), summing to 4.1 min.", "Our DFT code, r²SCAN single point, 6 runs: from 27 s (20 atoms, 120 k-points, cell with vacuum) to 82 s (40 atoms, 64 k-points, cell with vacuum) on 16 vCPUs (AMD EPYC), summing to 4.4 min.", "Our DFT code, r²SCAN single point (5 atoms, 2,415 k-points): 75 s on 4 vCPUs (AMD EPYC).", "Together these used 3.9 vCPU-hours.", "These runs were for 4 cuts of its faces together."]}}